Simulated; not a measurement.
{"formula": "CuGaO2", "space_group": "R-3m", "property": "the electronic and static permittivities, Born charges and optical vibrations at Γ", "method": {"name": "the dielectric response, starting from the crystal as relaxed in PBEsol", "program": "our DFT code", "run_in": "PBEsol", "as_run": ["Our DFT code calculated the response to a field and the vibrations at Γ by perturbation theory in PBEsol, for the relaxed crystal. The k-mesh may be coarse for the vibrations. It wasn't refined further, since a small error in their forces would change the static permittivity by under 4%."], "by_quantity": ["birefringence: PBEsol, of the electrons alone, at long wavelengths; in size", "refractive index: PBEsol, of the electrons alone, at long wavelengths"], "in_general": "Perturbation theory gives the electronic permittivity and, except in most magnets, the Born charges. Where it can't take the ground state's functional, another stands in. Harmonic vibrations give the ions' part. Against measurements, r²SCAN's electronic permittivity was typically 5% off (HSE06's 2%), at worst 31% high or 66% low, and the top frequency 3%. Across 120 crystals, r²SCAN's static permittivity was typically 4% off below 20, and 21% above. Our DFT code gives the electrons' response and force constants. A repeat uses VASP. Our own scripts take slopes where runs give only forces or Berry phases, impose symmetry and sum rules, find the modes, and apply Gonze and Lee's formulas."}, "caution": "Some of these results are doubtful; see the notes after them.", "structure": {"cell": {"a": 2.971, "c": 17.11}, "sites": [["Cu", "3a", 0, 0, 0], ["Ga", "3b", 0, 0, 0.5], ["O", "6c", 0, 0, 0.1076]], "relaxed_in": "PBEsol", "starting_structure": "a calculated one from the Materials Project"}, "values": {"electronic_permittivity": 6.04, "static_permittivity": 10.5, "refractive_index": 2.458, "birefringence": 0.304, "lowest_optical_vibration_at_Γ_in_cm⁻¹": 131, "highest_vibration_at_Γ_without_the_longitudinal_shift_in_cm⁻¹": 705, "highest_vibration_at_Γ_with_the_longitudinal_shift_in_cm⁻¹": 736}, "notes_on_the_results": {"notes": ["Our DFT code calculated the response to a field and the vibrations at Γ by perturbation theory in PBEsol, for the relaxed crystal. The k-mesh may be coarse for the vibrations. It wasn't refined further, since a small error in their forces would change the static permittivity by under 4%.", "Electronic permittivity ε∞, with the ions held: 6.53 in the plane of a and b and 5.07 along c, with a mean of 6.04. Well below the gap and above the vibrations, the mean gives a refractive index of 2.458, and the birefringence is 0.304, with the lower index for a field along c.", "Born charges in e, as means over directions: Cu +0.98 (principal values +0.70, +0.70 and +1.55), Ga +3.21 (principal values +2.78, +3.42 and +3.42), O −2.09.", "Static permittivity, with the ions free and the cell held: 12.1 in the plane of a and b and 7.49 along c, with a mean of 10.5. Of the 4.49 that the ions add to the mean, 3.67 comes from the vibration at 380 cm⁻¹ (kinetic energy 76% O and 23% Ga) and 0.68 from that at 620 cm⁻¹ (79% O and 16% Cu). The lowest vibration that adds 0.1 or more is at 342 cm⁻¹ (53% Ga and 46% Cu), and adds 0.13. The polar vibrations' mean frequency, weighted by what each adds and taken over inverse squares, is 398 cm⁻¹.", "Optical vibrations at Γ, without the longitudinal shift, in cm⁻¹: 131* (×2), 342*, 360 (×2), 380* (×2), 620*, 705. Those marked * are infrared-active. The lowest one's kinetic energy is 60% Cu and 35% Ga, and the highest one's 100% O. With the field that a long polar wave brings, the highest frequency in any direction is 736 cm⁻¹, and that vibration's kinetic energy is 80% O and 11% Cu."]}, "run_times": {"this_calculation": ["Our DFT code, PBEsol DFPT Γ-point phonons, permittivity and Born charges with their ground state (4 atoms, 432 k-points, 432-point k-mesh for the density and further k-points of its own for the field's response): 12 s on 4 vCPUs (AMD EPYC)."]}}